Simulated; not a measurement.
{"material": "amorphous Ni₈₀Pd₂₀", "nominal_atomic_percent": {"Ni": 80.0, "Pd": 20.0}, "how_its_cells_were_made": "The learned potential PET-MAD-S 1.6 cooled 6 melts of about 100 atoms (starting temperature 1400 to 1600 K) at 38 to 110 K/ps, with its pressure corrected to DFT's, to 45% of their starting temperature, and then to 300 K in a few ps. VASP, in r²SCAN at one k-point, with collinear spin from a ferromagnetic start, then relaxed each glass's atoms and volume at 0 K. So fast a quench leaves more disorder than a real glass has, and the composition may really crystallise or unmix.", "cell": "Number 3 of 3. One cell's values scatter about the glass's.", "atoms_in_the_cell": {"Ni": 80, "Pd": 20}, "structure": {"method": "A learned potential's quench, relaxed in r²SCAN by VASP.", "cubic_cell_side_angstrom": 10.566, "positions_angstrom": {"Ni": [[4.37, 5.66, 3.25], [6.96, 7.68, 8.3], [6.42, 1.12, 6.73], [6.65, 6.31, 6.41], [10.52, 9.71, 8.01], [10.42, 5.71, 0.1], [3.79, 5.91, 0.84], [10.05, 10.2, 1.55], [9.33, 8.69, 3.24], [10.52, 3.17, 0.05], [1.04, 1.15, 0.35], [3.27, 9.59, 3.62], [3.73, 3.77, 1.83], [3.36, 7.71, 2.3], [7.25, 1.76, 8.89], [10.48, 0.98, 6.07], [3.4, 8.96, 5.97], [3.94, 8.02, 10.44], [7.75, 6.84, 10.56], [4.2, 0.17, 7.28], [2.66, 0.84, 4.98], [3.89, 4.23, 7.74], [3.8, 1.47, 2.96], [0.28, 1.79, 8.31], [9.43, 9.34, 5.54], [10.46, 6.5, 2.49], [5.07, 10.37, 4.99], [8.52, 0.08, 7.4], [6.97, 0.24, 0.13], [1.14, 9.55, 4.84], [2.41, 0.55, 9.11], [1.88, 4.57, 0.39], [3.37, 1.74, 0.46], [9.95, 0.37, 3.84], [0.14, 7.36, 4.62], [9.17, 2.64, 4.48], [2.25, 2.96, 9.3], [6.92, 2.97, 5.11], [8.92, 3.32, 8.97], [6.68, 5.46, 3.98], [9.96, 2.02, 2.15], [5.34, 3.5, 3.47], [8.59, 8.9, 9.48], [7.97, 0.62, 2.37], [2.1, 5.68, 2.54], [1.5, 0.45, 2.86], [10.54, 3.55, 6.26], [6.15, 8.62, 10.28], [0.16, 4.24, 2.17], [4.73, 8.63, 8.23], [6.51, 10.13, 8.49], [7.92, 0.59, 5.01], [7.04, 9.24, 3.67], [8.34, 4.65, 5.89], [4.57, 10.37, 9.92], [8.18, 2.3, 0.56], [9.03, 7.89, 7.26], [7.61, 3.07, 2.79], [2.43, 8.77, 8.8], [0.07, 7.34, 9.02], [1.78, 2.63, 2.01], [9.8, 7.91, 0.78], [8.97, 4.97, 3.66], [8.33, 7.09, 4.9], [2.52, 7.09, 4.52], [0.87, 2.34, 4.25], [7.82, 9.01, 1.39], [1.86, 10.43, 6.99], [4.93, 4.83, 5.47], [10.15, 5.97, 6.44], [5.94, 4.82, 1.47], [0.6, 4.99, 4.37], [4.25, 3.98, 10.16], [1.11, 8.58, 2.62], [1.64, 7.28, 0.62], [6.75, 3.93, 9.96], [0.64, 9.4, 10.2], [8.09, 6.84, 2.47], [8.56, 2.37, 6.84], [6.12, 1.29, 3.59]], "Pd": [[9.38, 0.64, 9.85], [2.69, 9.86, 1.0], [5.28, 10.02, 1.95], [8.46, 5.67, 8.44], [5.12, 7.72, 4.48], [5.71, 2.18, 1.13], [0.49, 4.58, 8.5], [2.16, 2.45, 6.82], [2.6, 6.18, 9.03], [4.19, 6.71, 6.88], [5.8, 7.32, 1.82], [6.85, 9.0, 6.19], [2.07, 5.23, 6.38], [4.79, 2.04, 8.76], [2.85, 3.79, 4.21], [6.45, 3.91, 7.45], [5.45, 6.07, 9.41], [8.45, 4.7, 1.09], [1.27, 7.84, 6.8], [4.57, 2.31, 5.71]]}}, "density": {"method": "The volume that VASP's r²SCAN gave after the learned potential's quench.", "known_error": "Against 31 measured amorphous metals it was 3% high on average, and its root-mean-square error in a change was 9%.", "g_per_cm3": 9.61}}